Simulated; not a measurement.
{"formula": "C14H12ClNO2", "space_group": "P-1", "property": "orbital make-up of the electronic states", "method": {"name": "r²SCAN+rVV10, with Löwdin's projections of the states", "program": "our DFT code", "known_error": "In our tests on 61 crystals, our DFT code and VASP agreed within 0.05 eV on a centre and 1 point on a share nine times in ten, but another choice of orbitals often changes a share by 10 to 60% of itself, and typically moves a centre by 0.1 eV, or by 0.3 for an early metal's d and 0.7 for a metal's p."}, "notes": ["Our DFT code projects the states on free atoms' orbitals, made orthogonal by Löwdin's method, and our own script averages over energy, so counts and shares are approximate.", "A shell's centre is the mean energy of the middle 80% of its filled states, over all its element's atoms, and its marks are the means around their 10% and 90% points. Its count includes its share of the bonds, so a formally empty shell has one too.", "Energies are from the valence-band top, and states are counted down to −12 eV. A shell may have gaps between its marks, so its centre is a mean and needn't be a level. Weight in a distant band can pull a mark far out, and the centre too.", "The shares of the highest filled and the lowest empty state are means over any states that are degenerate with them. Those within 0.3 eV can differ, since a flatter band nearby can outweigh that state.", "The rest of the states lies in shells that aren't named, such as most elements' outer s, or in no orbital, as between the atoms.", "The remaining notes are on the crystal's structure and ground state.", "In a crystal of molecules, the gap in r²SCAN+rVV10 was typically 35 to 45% narrower than by G₀W₀ in our tests."], "caution": "Some of these results are doubtful; see the notes after them.", "values": {"filled_shells": {"C 2p": {"electrons_per_atom": 2.7, "centre_eV": -4.98, "lower_mark_eV": -9.5, "upper_mark_eV": -1.1}, "H 1s": {"electrons_per_atom": 0.7, "centre_eV": -5.9, "lower_mark_eV": -9.9, "upper_mark_eV": -3.1}, "O 2p": {"electrons_per_atom": 4.4, "centre_eV": -3.76, "lower_mark_eV": -7.5, "upper_mark_eV": -0.7}, "N 2p": {"electrons_per_atom": 3.7, "centre_eV": -6.0, "lower_mark_eV": -10.5, "upper_mark_eV": -0.8}, "Cl 3p": {"electrons_per_atom": 5.1, "centre_eV": -3.32, "lower_mark_eV": -6.7, "upper_mark_eV": -1.7}}, "shares_within_0.3_eV_of_the_valence_band_top_percent": {"C 2p": 63, "N 2p": 16, "O 2p": 11, "Cl 3p": 7, "H 1s": 1, "the rest": 1}, "shares_within_0.3_eV_of_the_conduction_band_bottom_percent": {"C 2p": 77, "O 2p": 14, "N 2p": 2, "H 1s": 1, "Cl 3p": 1, "the rest": 5}, "shares_of_the_highest_filled_state_percent": {"C 2p": 65, "N 2p": 15, "O 2p": 12, "Cl 3p": 6, "H 1s": 1, "the rest": 1}, "shares_of_the_lowest_empty_state_percent": {"C 2p": 77, "O 2p": 14, "N 2p": 2, "H 1s": 1, "Cl 3p": 1, "the rest": 5}}, "structure": {"cell": {"a": 5.476, "b": 7.39, "c": 14.369, "alpha": 81.04, "beta": 79.19, "gamma": 88.2}, "sites": [["C", "2i", 0.0034, 0.4555, 0.2488], ["C", "2i", 0.0551, 0.9632, 0.8474], ["C", "2i", 0.074, 0.0551, 0.7547], ["C", "2i", 0.0796, 0.5345, 0.1538], ["C", "2i", 0.1408, 0.6796, 0.5547], ["C", "2i", 0.1512, 0.4751, 0.316], ["C", "2i", 0.2536, 0.8584, 0.8751], ["C", "2i", 0.2921, 0.0417, 0.6891], ["C", "2i", 0.3026, 0.6313, 0.1242], ["C", "2i", 0.3743, 0.5727, 0.287], ["C", "2i", 0.396, 0.7186, 0.0243], ["C", "2i", 0.4494, 0.6481, 0.1922], ["C", "2i", 0.4716, 0.8447, 0.8081], ["C", "2i", 0.4902, 0.9362, 0.7148], ["H", "2i", 0.0364, 0.4845, 0.8974], ["H", "2i", 0.0795, 0.8625, 0.266], ["H", "2i", 0.0372, 0.7551, 1.0031], ["H", "2i", 0.1168, 0.0311, 0.1016], ["H", "2i", 0.1681, 0.6216, 0.7309], ["H", "2i", 0.1608, 0.7985, 0.5891], ["H", "2i", 0.1482, 0.7224, 0.4785], ["H", "2i", 0.2898, 0.5812, 0.5654], ["H", "2i", 0.3419, 0.0756, 0.3376], ["H", "2i", 0.3789, 0.2751, 0.8302], ["H", "2i", 0.3752, 0.2381, 0.1717], ["H", "2i", 0.4846, 0.5888, 0.3403], ["O", "2i", 0.0963, 0.4045, 0.4098], ["O", "2i", 0.3811, 0.2497, 0.0058], ["N", "2i", 0.2176, 0.7654, 0.9695], ["Cl", "2i", 0.3121, 0.161, 0.5734]], "relaxed_in": "r²SCAN+rVV10", "starting_structure": "a measured one from the Crystallography Open Database"}, "ground_state": {"method": "r²SCAN+rVV10", "program": "our DFT code", "energy_above_hull_meV_per_atom": 234, "magnetic_order": "none"}, "notes_on_the_results": {"notes": ["What a shell has below the lowest energy that is counted, as in the 2s bands of N, O and F, is left out, so its count can be short. That limit may run through a band here, so the marks and centres of N 2p may depend on it.", "The remaining notes are on the crystal's structure and ground state.", "Its volume ends 8% smaller than in the measured structure from which it began. The calculation leaves out thermal and zero-point expansion."]}, "run_times": {"this_property": ["Our DFT code, r²SCAN+rVV10 single point with density of states (60 atoms, 60 k-points, 352-point k-mesh for the density of states): 2.0 min on 16 vCPUs (AMD EPYC)."]}}